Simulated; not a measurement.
{"formula": "FrLi3Te2", "space_group": "C2/m", "property": "refractive index and optical absorption", "method": {"name": "r²SCAN+rVV10 by independent particles, moved to HSE06's gap, without excitons, local fields, phonons or spin–orbit coupling", "program": "dft", "known_error": "In our tests on 54 crystals with direct gaps over 1.2 eV, it missed the refractive index measured below the gap by 3% on average, while Abbe numbers were about a quarter too high, and absorption near the edge was often only half the measured."}, "notes": ["If p, d or f levels of Te form a band edge, spin–orbit coupling mixes them, which can shrink the spread between polarisations.", "The onsets share the error of HSE06's gap. In our tests on 150 semiconductors to which it gave 1 to 4 eV, HSE06 missed the measured gap by 0.3 eV on average, and was up to about 1 eV too narrow in ionic ones.", "The remaining notes are on the crystal's structure and ground state.", "Nearly all the compounds of Fr from which the hull is built are copies of like elements' compounds, so a missing competing phase is likelier than usual.", "The gap in r²SCAN+rVV10 is typically 20 to 30% too narrow, by our tests.", "With spin–orbit coupling a gap in r²SCAN+rVV10 is usually too narrow, so it needn't be nearer the real one than the gap without."], "caution": "Some of these results are doubtful; see the notes after them.", "values": {"refractive_index_at_long_wavelengths": 2.15, "electronic_permittivity": 4.63, "refractive_index_at_589_nm": 2.28, "refractive_index_at_589_nm_by_polarisation": {"along a": 2.27, "along b": 2.27, "perpendicular to the ab plane": 2.3}, "birefringence_at_long_wavelengths": 0.024, "birefringence_at_589_nm": 0.031, "abbe_number": 12, "onset_of_direct_absorption_at_1_per_μm_eV": 3.26, "onset_above_band_gap_eV": 0.1, "onset_of_direct_absorption_at_10_per_μm_eV": 3.8, "direct_absorption_at_589_nm_per_μm": 0, "efficiency_of_an_ideal_solar_cell_0.5_μm_thick_by_direct_absorption_percent": 2.5}, "structure": {"cell": {"a": 18.112, "b": 4.704, "c": 9.268, "beta": 112.41}, "sites": [["Fr", "4i", 0.1328, 0, 0.042], ["Li", "4i", 0.0657, 0, 0.3994], ["Li", "4i", 0.3097, 0, 0.5355], ["Li", "4i", 0.407, 0, 0.3775], ["Te", "4i", 0.1954, 0, 0.6652], ["Te", "4i", 0.4736, 0, 0.7329]], "relaxed_in": "r²SCAN+rVV10", "starting_structure": "a guess, made by putting other elements into another crystal's structure, with its cell estimated from like compounds, by learned potentials and a fit to DFT's volumes"}, "ground_state": {"method": "r²SCAN+rVV10", "program": "dft", "energy_above_hull_meV_per_atom": 18, "magnetic_order": "none"}, "notes_on_the_results": {"notes": ["Every transition is moved up by 0.27 eV, which makes the least direct gap 3.15 eV, as in HSE06. That is also its band gap.", "The transition across r²SCAN+rVV10's least direct gap, at Γ, is allowed: its Kane energy 2|p|²/m is 3.10 eV, as a mean over polarisations. Another strong transition lies only 0.11 eV higher, and isn't counted.", "Some polarisation reaches 1 per μm at 3.17 eV, and at 3.51 eV all of them do, a spread of 0.34 eV. The first polarisation lies at 38° from c and the last along a, 76° apart.", "Up to 10 eV, the mean ε₂, smoothed by 0.1 eV, has peaks of 7.9 at 4.9 eV and 8.1 at 6.1 eV.", "Sunlight (AM1.5G) offers 1.2 mA/cm² above the band gap of 3.15 eV, of which a film 500 nm thick on a mirror, with no reflection at its front, absorbs 1.0. With only the radiative loss of a perfect absorber with that gap, a film's efficiency would be 2.5%.", "Spin–orbit coupling, which is left out, narrows the least direct gap by 0.25 eV, and may move the onsets by as much."]}, "run_times": {"this_property": ["HSE06 single point with band energies (12 atoms, 36 k-points, bands at 7 k-points): 41 s on 32 vCPUs (Intel Xeon).", "r²SCAN+rVV10 single point with independent-particle optics, 2 runs (12 atoms, 48 k-points): 83 s (1 k-point for the optics, 27 empty bands) and 24 min (64 empty bands, k·p interpolation between the k-points) on 4 vCPUs (Intel Xeon).", "Together these used 2.0 vCPU-hours."]}}